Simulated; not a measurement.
{"formula": "Y2O2S", "space_group": "P-3m1", "property": "point defect", "of": {"defect": "F on S's site"}, "method": {"name": "DD-RSH-CAM supercell at one k-point, with the atoms held where r²SCAN left them after a search in PBEsol, and corrected for its size", "program": "VASP 6.6.1, with our DFT code for the band gap and the permittivities, and pydefect 0.10.1 for the correction", "known_error": "Seventeen donors' levels were 0.19 eV from measured ones on average, but the six deeper than 0.1 eV were 0.4 off and the worst 1.7."}, "notes": ["Charges from +1 to −1 were calculated, in a supercell of 60 atoms whose images lie 10.1 Å apart. There, at one mean-value k-point, away from Γ, VASP relaxed twelve defect structures with PBEsol, and then, with r²SCAN, the best at each charge that the defect held. A relaxation stops, often at its first step in the second functional, once it is predicted to gain under 4 meV more in the first or 8 meV in the second, and that gain is counted. One that runs out of steps may have up to 50 meV left. The size correction (after Kumagai and Oba) uses a static permittivity of 13.1 to 13.6 by axis.", "Only the nearest neighbours are listed, so longer bonds may be left out.", "In our tests on nine oxides of Zn, Cd or main-group metals, DD-RSH-CAM's gap was always wider than the measured one, by 0.7 eV on average. So this gap may be too wide, and levels may lie nearer one edge or both than is given.", "The remaining notes are on the crystal's structure and ground state.", "The gap in r²SCAN is typically 20 to 30% too narrow, by our tests."], "caution": "Some of these results are doubtful; see the notes after them.", "structure": {"cell": {"a": 3.792, "c": 6.6}, "sites": [["Y", "2d", "1/3", "2/3", 0.2831], ["O", "2d", "1/3", "2/3", 0.6292], ["S", "1a", 0, 0, 0]], "relaxed_in": "r²SCAN", "starting_structure": "a calculated one from the Materials Project"}, "values": {"host_band_gap_eV": 4.88, "stable_charges": null, "transition_levels": [{"charges": "+1/-1", "above_valence_band_eV": null, "below_conduction_band_eV": null}]}, "ground_state": {"method": "r²SCAN", "program": "our DFT code", "energy_above_hull_meV_per_atom": 0, "magnetic_order": "none"}, "notes_on_the_results": {"notes": ["VASP then ran DD-RSH-CAM on two of the defect's structures and on the perfect cell, with the atoms held. Those are the states that were stable in r²SCAN or might become so, and the hybrid hasn't tested any other charge. The valence-band top is the perfect cell's highest level, moved by r²SCAN's step from its k-point to the true top, and the gap of 4.9 eV is DD-RSH-CAM's by our DFT code. DD-RSH-CAM's share of exact exchange falls from 100% at short range to 21% at long range, which is the inverse of the crystal's electronic permittivity, and is half way between at 0.3 Å.", "As the Fermi level rises through the gap, the defect's charge seems to go from +1 to −1. (+1/−1) isn't settled: at a charge of 0, the search for a trapped electron found only one that has at most a quarter of its orbital on any one atom, and whose depth this method can't give. Whatever that state's energy, the charges +1 and −1 cross 4.44 eV above the valence-band top and 0.44 eV below the conduction-band bottom, so the donor level is at least that deep. The charge of −1 may not be stable at all, since the state at a charge of 0 may lie lower.", "Counting from the valence-band top, the study from r²SCAN's energies, in HSE06's gap of 4.1 eV, has (+1/−1) unsettled at 4.01 eV. Not all of that study's levels are settled.", "At a charge of +1, it has 3 Y at 2.50 Å and 3 O at 2.85 Å, where S had 6 Y at 2.88 Å and 6 O at 3.28 Å (of which 3 Y are now 3.40 Å away and 3 O are now 3.68 Å away), and lies 0.6 Å off the site. At a charge of −1, it has 3 Y at 2.30 Å and 3 O at 2.64 Å, where S had 6 Y at 2.88 Å and 6 O at 3.28 Å (of which 3 Y are now 3.67 Å away and 3 O are now 4.26 Å away), and lies 1.1 Å off the site."]}, "run_times": {"this_property": ["Our DFT code, r²SCAN DFPT permittivity and Born charges with their ground state (5 atoms, 144 k-points, further k-points of its own for the field's response): 10 s on 4 vCPUs (AMD EPYC).", "Our DFT code, RPA@r²SCAN dielectric matrix at one q-point with its ground state (5 atoms, 9 k-points, 738 empty bands, 150 eV screening cutoff): 6 s on 4 vCPUs (AMD EPYC).", "Our DFT code, DD-RSH-CAM single point (5 atoms, 75 k-points): 9 s on 16 vCPUs (AMD EPYC).", "Our DFT code, DD-RSH-CAM's screened stand-in single point with band energies (5 atoms, 75 k-points, bands at 3 k-points): 13 s on 16 vCPUs (AMD EPYC).", "Our DFT code, r²SCAN single point (5 atoms, 144 k-points): 5 s on 4 vCPUs (Intel Xeon).", "Our DFT code, HSE06 single point with band energies (5 atoms, 75 k-points, bands at 3 k-points): 10 s on 16 vCPUs (AMD EPYC).", "Our DFT code, r²SCAN single point with band energies (5 atoms, 288 k-points, bands at 4 k-points): 6 s on 4 vCPUs (AMD EPYC).", "Our DFT code, r²SCAN DFPT Γ-point phonons, permittivity and Born charges with their ground state (5 atoms, 144 k-points, further k-points of its own for the field's response): 19 s on 4 vCPUs (AMD EPYC).", "pydefect, finite-size charge corrections, 19 runs: 2 to 4 s each on 4 vCPUs (Intel Xeon), summing to 45 s.", "Its runs, timed or not, include those on the perfect crystal, and the semilocal search for the defect's structures."]}}